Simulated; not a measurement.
{"material": "Li on InAlAs₂(001)", "family": "semiconductors under one contact", "design": {"semiconductor": "InAlAs2", "face": "(001)", "contact": "Li"}, "name": "Li on InAlAs₂(001)", "semiconductor": "InAlAs2", "semiconductor_face": "(001)", "contact": "Li", "contact_structure": "bcc", "contact_space_group": "Im-3m", "spin": "none, so any magnetic order is left out", "terminating_element": null, "segregated_element": null, "method": "Periodic cells of alternating semiconductor and contact, each with two interfaces and its own orientation of the contact, which takes the strain. The learned potential PET-MAD chose each cell's endings and arrangement. Our DFT code then relaxed all but the semiconductor's middle in r²SCAN (PAW, 480 eV). A barrier joins r²SCAN's Fermi level to the bulk's HSE06 band edges through the electrostatic potential in that middle, with spin–orbit coupling in the valence edge. It and the interface energy are means of the cell's two interfaces. The interface energy is against the bulk semiconductor and the strained contact, whose strain energy is the learned potential's, at the chemical potentials given, which are in the middle of any range that is left free, and against the pure element for any added atoms. That with no reservoir has each cell at the potentials that favour it least, of those that the two crystals allow with the difference between the two mixed elements held as given. A relaxation has settled once its forces are under 0.12 eV/Å and the next step promises under 0.03 eV, or once they are under 0.35 eV/Å and two steps have gained under 0.03 eV.", "check_against_measurements": {"summary": "The calculated electron barriers were compared with 84 published values, for cleanly laid metals and a few silicides on 16 semiconductors, and their difference between two semiconductors under one contact was 0.42 eV off (root mean square), or 0.38 eV without two partly finished cases. Diamond, SiC, GaN and ZnO were then set aside, as their barriers had been 0.6 to 1.2 eV off in separate checks of changing the contact, and on the other eleven it was 0.30 eV off, against 0.58 eV for predicting none, with barriers that were 0.16 eV too low on average, and nearly 0.4 eV on ZnS, ZnTe and CdTe. The difference between two contacts on one III–V crystal was worse than predicting none, and so was that between two nitrides or other such compounds on Si or Ge. On Ge, counting a later comparison, six of the seven contacts that were calculated under 0.35 eV measure 0.49 to 0.60. The ordered alloys, InAs, GaSb, AlSb, AlP, BP, BAs, BeTe, CdSe, the polar faces of CdS, compound contacts on any of these but Si and Ge, hole barriers, interface energies and the effect of changing the face are unchecked.", "properties": {"electron barrier": {"bar": "missed, with an error in a change of 0.42 eV, against a bar of 0.40 and 1.50 for predicting no change, once two partly finished cases are counted", "least_change_taken_as_resolved": "0.45 eV"}}, "failed": {"a barrier's change between two contacts on one III–V crystal": "an error in a change of 0.22 eV, against a bar of 0.40 and 0.17 for predicting no change", "a barrier's change between two nitrides or other such compounds on Si or Ge": "an error in a change of 0.36 eV, against a bar of 0.40 and 0.26 for predicting no change"}}, "notes": ["arsenic's chemical potential is against its layers as r²SCAN relaxed them, which lie much further apart than in grey arsenic", "every interface is clean and at 0 K; the search lets the outer 3 to 4 Å of each crystal mix, which for a reactive metal can take up most or all of the contact, as that may be only 11 Å thick", "the search is short and can miss the lowest arrangement, and the barriers have no image lowering or band bending", "the k-mesh is shifted to leave out the zone's centre, so states at a band's very edge aren't sampled; a negative barrier means that the Fermi level lies in the band, and its size is rough", "VASP supplied the band edges' small steps from the k-mesh to the true extrema, and the spin–orbit shift", "the two mixed elements' chemical potentials differ as the energies of formation of InAs and AlAs do, or as nearly as the contact allows", "InAlAs₂ is an ordered crystal, which stands for the alloy with equal parts"], "caution": "Some of these results are doubtful; see the notes after them.", "electron_barrier_eV": -0.14, "hole_barrier_eV": 1.5, "hse06_band_gap_eV": 1.36, "interface_energy_J_per_m2": -2.6, "interface_energy_with_no_reservoir_J_per_m2": -2.28, "values_are": "means over the cells", "cells_without_a_result": 0, "barrier_standard_error_eV": 0.24, "barrier_standard_error_is": "from the difference between a cell's two interfaces", "chemical_potentials_against_the_elements_eV": {"In": -0.37, "Al": -0.85, "As": -0.37, "Li": 0.0}, "cells": [{"contact_face": "(110)", "contact_strains_percent": [5.9, -4.6], "area_angstrom2": 69.1, "formula": "Al14As38In16Li44", "electron_barrier_eV": -0.2, "hole_barrier_eV": 1.56, "interface_energy_J_per_m2": -2.69, "rough_electron_barriers_at_the_semiconductors_upper_and_lower_faces_from_the_field_in_its_middle_eV": [-0.01, -0.39], "depth_of_the_deepest_atom_whose_bonding_differs_from_the_bulks_angstrom": 4.6, "k_mesh": [4, 2, 1], "largest_force_eV_per_angstrom": 0.039, "relaxation_settled": true, "thickest_mixed_layer_angstrom": 6.2, "contact_atoms": 44, "contact_atoms_over_3.6_angstrom_from_the_semiconductors": 1, "structure_from_the_learned_potential": {"lattice_angstrom": [[4.156, 4.156, 0.0], [-8.311, 8.311, 0.0], [-4.591, 0.288, 34.504]], "species": ["As", "As", "As", "Li", "Li", "Li", "Li", "Li", "Li", "Li", "In", "Li", "Li", "As", "As", "As", "Li", "Li", "Li", "In", "In", "In", "Li", "Li", "As", "As", "As", "As", "Al", "Al", "Al", "Al", "As", "As", "As", "As", "In", "In", "In", "In", "As", "As", "As", "As", "Al", "Al", "Al", "Al", "As", "As", "As", "As", "In", "In", "In", "In", "As", "As", "As", "As", "Al", "Al", "Al", "Al", "As", "As", "As", "As", "In", "In", "In", "In", "As", "As", "As", "As", "Al", "Al", "Li", "Li", "Li", "Li", "Li", "Li", "As", "As", "As", "As", "Li", "Li", "Li", "Li", "Li", "Li", "Li", "Li", "Li", "Li", "Li", "Li", "Li", "Li", "Li", "Li", "Li", "Li", "Li", "Li", "Li", "Li", "Li", "Li"], "cartesian_positions_angstrom": [[0.424, 6.005, -15.663], [-3.923, 6.565, -15.66], [0.521, 1.758, -15.266], [-2.919, 8.795, -14.805], [-1.651, 5.954, -14.092], [-5.941, 7.765, -14.559], [2.254, 6.394, -13.824], [0.753, 4.053, -14.155], [-6.44, 10.291, -13.166], [-0.056, -0.03, -13.425], [-1.373, 8.301, -12.428], [-4.027, 6.534, -12.924], [-3.84, 9.363, -11.92], [-6.074, 8.166, -11.911], [-2.683, 4.279, -12.152], [2.011, 4.173, -11.902], [-0.43, 3.24, -11.3], [0.534, 6.214, -11.353], [-4.069, 12.418, -10.556], [-6.173, 10.304, -10.239], [-2.175, 6.515, -10.395], [-1.824, 10.104, -10.239], [-2.312, 3.728, -9.318], [1.971, 4.992, -9.418], [-0.093, 2.137, -8.778], [-0.042, 6.206, -8.707], [-4.048, 10.422, -8.682], [-4.048, 6.211, -8.552], [-0.05, 8.237, -7.218], [-4.154, 8.331, -7.259], [0.028, 0.067, -7.284], [-0.002, 4.185, -7.251], [-2.105, 8.323, -5.901], [-6.229, 8.328, -5.932], [2.096, 4.157, -5.944], [-2.086, 4.128, -5.924], [-2.078, 6.233, -4.298], [-6.233, 6.233, -4.298], [2.078, 2.078, -4.298], [2.078, 6.233, -4.298], [0.0, 6.233, -2.695], [-4.156, 6.233, -2.695], [-4.156, 10.389, -2.695], [0.0, 2.078, -2.695], [0.0, 8.311, -1.348], [-4.156, 8.311, -1.348], [0.0, 0.0, -1.348], [0.0, 4.156, -1.348], [-2.078, 8.311, 0.0], [-6.233, 8.311, 0.0], [2.078, 4.156, 0.0], [-2.078, 4.156, 0.0], [-2.078, 6.233, 1.603], [-6.233, 6.233, 1.603], [2.078, 2.078, 1.603], [2.078, 6.233, 1.603], [0.0, 6.233, 3.206], [-4.156, 6.233, 3.206], [-4.156, 10.389, 3.206], [0.0, 2.078, 3.206], [0.0, 8.311, 4.554], [-4.156, 8.311, 4.554], [0.0, 0.0, 4.554], [0.0, 4.156, 4.554], [-2.092, 8.317, 5.917], [-6.224, 8.316, 5.917], [2.069, 4.138, 5.918], [-2.064, 4.139, 5.917], [-2.077, 6.227, 7.476], [-2.043, 2.054, 7.497], [-2.131, 10.402, 7.501], [-6.216, 10.382, 7.522], [-4.191, 6.223, 9.136], [0.027, 2.017, 9.172], [0.014, 6.224, 9.165], [-4.161, 10.423, 9.23], [-4.142, 4.172, 10.464], [-0.019, 0.014, 10.618], [0.01, 4.069, 10.532], [-4.215, 8.291, 10.47], [-2.082, 6.28, 10.463], [2.113, 6.286, 10.572], [-6.254, 6.197, 10.731], [-6.237, 10.387, 10.719], [-2.194, 4.273, 12.05], [-1.886, 8.253, 12.205], [-6.334, 8.252, 12.266], [2.092, 4.246, 12.142], [-0.154, 5.943, 12.242], [-4.135, 9.298, 12.879], [-1.445, 2.282, 13.187], [-3.662, 6.379, 12.474], [1.474, 2.196, 13.369], [-6.02, 6.196, 13.807], [0.148, 8.143, 13.818], [-4.287, 12.168, 13.717], [-3.767, 9.736, 16.501], [-5.996, 8.57, 14.962], [-0.501, 2.474, 15.873], [0.527, 6.9, 16.53], [-2.336, 7.758, 14.809], [1.475, 4.538, 14.774], [-1.62, 4.893, 14.734], [-4.219, 6.085, 16.309], [-4.54, 12.509, 16.856], [-6.329, 10.412, 17.305], [-1.601, 2.344, 18.553], [-5.539, 4.082, 18.201], [-6.174, 7.296, 17.808], [0.472, 4.388, 17.603], [-2.017, 5.398, 17.968], [-4.329, 8.628, 19.811]]}, "structure_relaxed_in_r2scan": {"lattice_angstrom": [[4.156, 4.156, 0.0], [-8.311, 8.311, 0.0], [-4.56, 0.272, 34.355]], "species": ["As", "As", "As", "Li", "Li", "Li", "Li", "Li", "Li", "Li", "In", "Li", "Li", "As", "As", "As", "Li", "Li", "Li", "In", "In", "In", "Li", "Li", "As", "As", "As", "As", "Al", "Al", "Al", "Al", "As", "As", "As", "As", "In", "In", "In", "In", "As", "As", "As", "As", "Al", "Al", "Al", "Al", "As", "As", "As", "As", "In", "In", "In", "In", "As", "As", "As", "As", "Al", "Al", "Al", "Al", "As", "As", "As", "As", "In", "In", "In", "In", "As", "As", "As", "As", "Al", "Al", "Li", "Li", "Li", "Li", "Li", "Li", "As", "As", "As", "As", "Li", "Li", "Li", "Li", "Li", "Li", "Li", "Li", "Li", "Li", "Li", "Li", "Li", "Li", "Li", "Li", "Li", "Li", "Li", "Li", "Li", "Li", "Li", "Li"], "cartesian_positions_angstrom": [[0.382, 6.061, -15.63], [-3.892, 6.507, -15.568], [0.426, 1.848, -15.212], [-2.952, 8.797, -14.825], [-1.694, 5.95, -14.111], [-5.989, 7.642, -14.595], [2.272, 6.452, -13.904], [0.768, 4.104, -14.147], [-6.41, 10.288, -13.21], [-0.072, -0.057, -13.523], [-1.388, 8.281, -12.355], [-4.02, 6.548, -12.899], [-3.838, 9.642, -12.263], [-6.035, 8.177, -11.887], [-2.702, 4.267, -12.071], [2.038, 4.157, -11.864], [-0.426, 3.102, -11.41], [0.485, 6.156, -11.405], [-4.043, 12.416, -10.572], [-6.135, 10.278, -10.231], [-2.163, 6.457, -10.361], [-1.877, 10.136, -10.24], [-2.342, 3.669, -9.433], [1.98, 4.972, -9.429], [-0.081, 2.119, -8.746], [-0.029, 6.185, -8.656], [-4.048, 10.441, -8.611], [-4.079, 6.205, -8.528], [-0.052, 8.237, -7.215], [-4.152, 8.319, -7.258], [0.031, 0.073, -7.255], [0.001, 4.165, -7.236], [-2.105, 8.319, -5.881], [-6.222, 8.326, -5.908], [2.095, 4.155, -5.915], [-2.088, 4.132, -5.905], [-2.078, 6.233, -4.298], [-6.233, 6.233, -4.298], [2.078, 2.078, -4.298], [2.078, 6.233, -4.298], [0.0, 6.233, -2.695], [-4.156, 6.233, -2.695], [-4.156, 10.389, -2.695], [0.0, 2.078, -2.695], [0.0, 8.311, -1.348], [-4.156, 8.311, -1.348], [0.0, 0.0, -1.348], [0.0, 4.156, -1.348], [-2.078, 8.311, 0.0], [-6.233, 8.311, 0.0], [2.078, 4.156, 0.0], [-2.078, 4.156, 0.0], [-2.078, 6.233, 1.603], [-6.233, 6.233, 1.603], [2.078, 2.078, 1.603], [2.078, 6.233, 1.603], [0.0, 6.233, 3.206], [-4.156, 6.233, 3.206], [-4.156, 10.389, 3.206], [0.0, 2.078, 3.206], [0.0, 8.311, 4.554], [-4.156, 8.311, 4.554], [0.0, 0.0, 4.554], [0.0, 4.156, 4.554], [-2.092, 8.326, 5.902], [-6.225, 8.324, 5.901], [2.07, 4.142, 5.904], [-2.066, 4.144, 5.901], [-2.083, 6.234, 7.486], [-2.047, 2.061, 7.51], [-2.128, 10.41, 7.514], [-6.217, 10.388, 7.539], [-4.192, 6.223, 9.112], [0.023, 2.019, 9.16], [0.01, 6.254, 9.128], [-4.162, 10.442, 9.207], [-4.15, 4.182, 10.491], [-0.024, 0.023, 10.651], [0.004, 4.103, 10.519], [-4.195, 8.3, 10.489], [-2.079, 6.289, 10.49], [2.095, 6.291, 10.61], [-6.254, 6.212, 10.765], [-6.234, 10.392, 10.765], [-2.205, 4.281, 12.031], [-1.881, 8.252, 12.17], [-6.347, 8.266, 12.243], [2.098, 4.252, 12.134], [-0.174, 5.927, 12.419], [-4.149, 9.182, 13.041], [-1.458, 2.307, 13.246], [-3.594, 6.39, 12.636], [1.535, 2.2, 13.485], [-6.036, 6.157, 13.776], [0.153, 8.171, 13.823], [-4.289, 12.161, 13.769], [-3.785, 9.626, 16.467], [-6.026, 8.446, 14.954], [-0.474, 2.451, 15.853], [0.584, 6.905, 16.44], [-2.253, 7.747, 14.797], [1.468, 4.593, 14.798], [-1.625, 4.851, 14.747], [-4.234, 6.082, 16.164], [-4.56, 12.477, 16.836], [-6.319, 10.468, 17.184], [-1.643, 2.34, 18.498], [-5.442, 4.15, 18.012], [-6.211, 7.259, 17.652], [0.396, 4.433, 17.52], [-2.024, 5.507, 17.781], [-4.331, 8.617, 19.71]]}}, {"contact_face": "(110)", "contact_strains_percent": [3.5, -2.4], "area_angstrom2": 51.8, "formula": "Al10As28In12Li32", "electron_barrier_eV": -0.23, "hole_barrier_eV": 1.59, "interface_energy_J_per_m2": -2.55, "rough_electron_barriers_at_the_semiconductors_upper_and_lower_faces_from_the_field_in_its_middle_eV": [-0.7, 0.25], "k_mesh": [6, 4, 1], "largest_force_eV_per_angstrom": 0.077, "relaxation_settled": true, "thickest_mixed_layer_angstrom": 5.6, "contact_atoms": 32, "contact_atoms_over_3.6_angstrom_from_the_semiconductors": 0, "structure_from_the_learned_potential": {"lattice_angstrom": [[4.156, 4.156, 0.0], [-8.311, 4.156, 0.0], [1.999, 0.938, 33.082]], "species": ["As", "In", "Li", "Li", "Li", "Li", "Li", "As", "As", "As", "Li", "Li", "Li", "Li", "In", "Li", "In", "Li", "As", "As", "As", "Al", "Al", "Al", "As", "As", "As", "In", "In", "In", "As", "As", "As", "Al", "Al", "Al", "As", "As", "As", "In", "In", "In", "As", "As", "As", "Al", "Al", "Al", "As", "As", "As", "In", "In", "In", "As", "As", "As", "Li", "Li", "Li", "Li", "Al", "Li", "Li", "Li", "Li", "As", "Li", "As", "As", "Li", "Li", "Li", "Li", "Li", "Li", "Li", "Li", "Li", "Li", "Li", "Li"], "cartesian_positions_angstrom": [[0.151, 1.687, -15.174], [-4.008, 4.505, -14.234], [-2.057, 2.211, -13.942], [-1.84, 6.538, -13.794], [0.179, 4.011, -13.87], [-4.114, 8.318, -13.324], [2.045, 2.062, -13.462], [-1.907, 4.343, -12.497], [2.037, 4.284, -11.963], [-6.062, 4.156, -11.872], [-0.61, 2.41, -11.556], [-3.768, 5.687, -11.535], [-4.137, 2.109, -11.506], [-4.128, 8.304, -10.533], [2.046, 2.166, -10.277], [1.948, 5.163, -9.554], [-2.069, 4.207, -9.608], [-6.09, 3.211, -9.509], [-4.1, 6.262, -8.747], [-0.073, 2.082, -8.729], [-0.007, 6.222, -8.72], [-4.151, 4.127, -7.267], [0.004, 0.009, -7.273], [0.015, 4.194, -7.248], [-6.234, 4.159, -5.926], [2.094, 4.154, -5.917], [-2.073, 4.155, -5.914], [-2.078, 6.233, -4.298], [-6.233, 6.233, -4.298], [-2.078, 2.078, -4.298], [-4.156, 2.078, -2.695], [-4.156, 6.233, -2.695], [0.0, 2.078, -2.695], [-4.156, 4.156, -1.348], [0.0, 0.0, -1.348], [0.0, 4.156, -1.348], [-6.233, 4.156, 0.0], [2.078, 4.156, 0.0], [-2.078, 4.156, 0.0], [-2.078, 6.233, 1.603], [-6.233, 6.233, 1.603], [-2.078, 2.078, 1.603], [-4.156, 2.078, 3.206], [-4.156, 6.233, 3.206], [0.0, 2.078, 3.206], [-4.156, 4.156, 4.554], [0.0, 0.0, 4.554], [0.0, 4.156, 4.554], [-6.226, 4.186, 5.94], [2.07, 4.142, 5.924], [-2.08, 4.11, 5.96], [-2.011, 6.241, 7.441], [2.032, 2.112, 7.522], [-2.111, 2.003, 7.527], [-4.171, 2.069, 9.233], [-0.039, 2.058, 9.252], [-4.112, 6.268, 9.204], [-2.691, 4.127, 9.601], [-5.45, 4.177, 9.597], [0.04, 4.195, 10.697], [-2.072, 1.926, 10.796], [4.133, 4.138, 10.632], [2.023, 2.254, 10.661], [-2.039, 6.18, 10.844], [-4.193, 5.619, 11.952], [-4.151, 2.804, 11.897], [-6.333, 4.211, 12.145], [0.052, 2.179, 12.383], [2.239, 4.1, 12.337], [-2.046, 4.129, 12.322], [2.253, 2.007, 14.043], [-2.061, 6.31, 13.947], [-0.022, 4.371, 13.902], [0.119, -0.091, 13.964], [-3.872, 4.123, 14.374], [-2.036, 2.088, 14.017], [-6.133, 4.346, 16.942], [-2.34, 3.58, 16.727], [0.285, 2.362, 16.282], [-3.956, 6.232, 16.736], [-0.41, 5.896, 16.512], [2.314, 4.453, 16.287]]}, "structure_relaxed_in_r2scan": {"lattice_angstrom": [[4.156, 4.156, 0.0], [-8.311, 4.156, 0.0], [1.996, 0.955, 33.026]], "species": ["As", "In", "Li", "Li", "Li", "Li", "Li", "As", "As", "As", "Li", "Li", "Li", "Li", "In", "Li", "In", "Li", "As", "As", "As", "Al", "Al", "Al", "As", "As", "As", "In", "In", "In", "As", "As", "As", "Al", "Al", "Al", "As", "As", "As", "In", "In", "In", "As", "As", "As", "Al", "Al", "Al", "As", "As", "As", "In", "In", "In", "As", "As", "As", "Li", "Li", "Li", "Li", "Al", "Li", "Li", "Li", "Li", "As", "Li", "As", "As", "Li", "Li", "Li", "Li", "Li", "Li", "Li", "Li", "Li", "Li", "Li", "Li"], "cartesian_positions_angstrom": [[0.163, 1.7, -15.155], [-4.042, 4.513, -14.214], [-2.049, 2.224, -13.948], [-1.865, 6.487, -13.752], [0.142, 4.031, -13.848], [-4.112, 8.326, -13.311], [2.039, 2.059, -13.437], [-1.942, 4.305, -12.431], [2.039, 4.266, -11.931], [-6.071, 4.151, -11.853], [-0.575, 2.398, -11.584], [-3.775, 5.713, -11.528], [-4.13, 2.103, -11.492], [-4.13, 8.307, -10.497], [2.045, 2.16, -10.238], [1.962, 5.187, -9.572], [-2.071, 4.187, -9.564], [-6.096, 3.154, -9.536], [-4.105, 6.295, -8.689], [-0.07, 2.049, -8.667], [0.002, 6.222, -8.702], [-4.105, 4.122, -7.307], [0.012, 0.007, -7.239], [-0.027, 4.195, -7.28], [-6.201, 4.158, -5.912], [2.07, 4.157, -5.905], [-2.075, 4.156, -5.878], [-2.078, 6.233, -4.298], [-6.233, 6.233, -4.298], [-2.078, 2.078, -4.298], [-4.156, 2.078, -2.695], [-4.156, 6.233, -2.695], [0.0, 2.078, -2.695], [-4.156, 4.156, -1.348], [0.0, 0.0, -1.348], [0.0, 4.156, -1.348], [-6.233, 4.156, 0.0], [2.078, 4.156, 0.0], [-2.078, 4.156, 0.0], [-2.078, 6.233, 1.603], [-6.233, 6.233, 1.603], [-2.078, 2.078, 1.603], [-4.156, 2.078, 3.206], [-4.156, 6.233, 3.206], [0.0, 2.078, 3.206], [-4.156, 4.156, 4.554], [0.0, 0.0, 4.554], [0.0, 4.156, 4.554], [-6.226, 4.186, 5.896], [2.073, 4.146, 5.896], [-2.08, 4.104, 5.926], [-2.01, 6.243, 7.447], [2.047, 2.108, 7.536], [-2.116, 2.0, 7.548], [-4.182, 2.062, 9.229], [-0.043, 2.047, 9.252], [-4.09, 6.285, 9.212], [-2.71, 4.125, 9.665], [-5.43, 4.193, 9.645], [0.032, 4.188, 10.714], [-2.056, 1.926, 10.838], [4.144, 4.144, 10.662], [2.027, 2.264, 10.67], [-2.042, 6.2, 10.887], [-4.194, 5.67, 12.06], [-4.145, 2.779, 11.995], [-6.317, 4.225, 12.152], [0.087, 2.158, 12.474], [2.228, 4.09, 12.348], [-2.047, 4.124, 12.275], [2.251, 2.003, 14.103], [-2.065, 6.299, 13.936], [-0.047, 4.374, 13.884], [0.12, -0.099, 13.978], [-3.854, 4.125, 14.369], [-2.032, 2.092, 13.984], [-6.094, 4.371, 16.932], [-2.369, 3.561, 16.736], [0.284, 2.415, 16.252], [-3.962, 6.223, 16.687], [-0.453, 5.923, 16.467], [2.296, 4.476, 16.251]]}}, {"contact_face": "(100)", "contact_strains_percent": [6.9, 6.9], "area_angstrom2": 69.1, "formula": "Al15As38In17Li36", "electron_barrier_eV": 0.01, "hole_barrier_eV": 1.35, "interface_energy_J_per_m2": -2.56, "rough_electron_barriers_at_the_semiconductors_upper_and_lower_faces_from_the_field_in_its_middle_eV": [-0.48, 0.49], "k_mesh": [4, 4, 1], "largest_force_eV_per_angstrom": 0.064, "relaxation_settled": true, "thickest_mixed_layer_angstrom": 5.3, "contact_atoms": 36, "contact_atoms_over_3.6_angstrom_from_the_semiconductors": 0, "structure_from_the_learned_potential": {"lattice_angstrom": [[8.311, 0.0, 0.0], [0.0, 8.311, 0.0], [-2.383, 1.971, 33.933]], "species": ["As", "As", "In", "As", "Li", "Li", "Li", "Li", "Li", "Li", "Li", "In", "Li", "Li", "As", "As", "Li", "Li", "In", "Li", "In", "Li", "In", "As", "As", "As", "As", "Al", "Al", "Al", "Al", "As", "As", "As", "As", "In", "In", "In", "In", "As", "As", "As", "As", "Al", "Al", "Al", "Al", "As", "As", "As", "As", "In", "In", "In", "In", "As", "As", "As", "As", "Al", "Al", "Al", "Al", "As", "As", "As", "As", "In", "In", "In", "In", "As", "As", "As", "As", "Al", "Al", "Li", "Li", "Li", "Li", "Li", "Al", "As", "As", "As", "As", "Li", "Li", "Li", "Li", "Li", "Li", "Li", "Li", "As", "Li", "Li", "Li", "Li", "Li", "Li", "Li", "Li", "Li", "Li"], "cartesian_positions_angstrom": [[2.288, 6.063, -15.368], [3.819, 2.045, -15.187], [6.002, 5.681, -15.182], [7.973, 1.547, -15.061], [1.772, 9.056, -14.104], [5.749, 0.331, -15.302], [3.595, 4.402, -13.773], [1.017, 5.968, -13.08], [3.592, 1.956, -12.536], [5.982, 2.815, -13.823], [3.804, 7.203, -13.464], [6.307, 5.426, -12.479], [8.452, 2.847, -12.779], [7.486, -0.009, -12.742], [1.97, 8.269, -11.771], [2.109, 4.082, -11.701], [4.172, 8.211, -10.45], [4.447, 4.334, -10.486], [6.281, 1.882, -10.688], [8.017, 4.365, -10.354], [1.95, 2.01, -10.022], [6.427, 6.816, -10.075], [2.052, 6.227, -10.019], [4.269, 2.086, -8.728], [4.343, 6.273, -8.697], [8.089, 2.091, -8.628], [8.222, 6.209, -8.571], [-0.018, -0.021, -7.252], [-0.012, 4.177, -7.207], [4.18, 8.311, -7.255], [4.181, 4.199, -7.28], [6.232, 0.0, -5.895], [6.22, 4.155, -5.893], [2.084, 0.02, -5.935], [2.101, 4.14, -5.93], [6.233, 6.233, -4.298], [6.233, 2.078, -4.298], [2.078, 6.233, -4.298], [2.078, 2.078, -4.298], [0.0, 6.233, -2.695], [0.0, 2.078, -2.695], [4.156, 6.233, -2.695], [4.156, 2.078, -2.695], [0.0, 0.0, -1.348], [0.0, 4.156, -1.348], [4.156, 8.311, -1.348], [4.156, 4.156, -1.348], [6.233, 0.0, 0.0], [6.233, 4.156, 0.0], [2.078, 0.0, 0.0], [2.078, 4.156, 0.0], [6.233, 6.233, 1.603], [6.233, 2.078, 1.603], [2.078, 6.233, 1.603], [2.078, 2.078, 1.603], [0.0, 6.233, 3.206], [0.0, 2.078, 3.206], [4.156, 6.233, 3.206], [4.156, 2.078, 3.206], [0.0, 0.0, 4.554], [0.0, 4.156, 4.554], [4.156, 8.311, 4.554], [4.156, 4.156, 4.554], [6.218, -0.003, 5.926], [6.23, 4.151, 5.93], [2.091, -0.008, 5.925], [2.081, 4.148, 5.926], [6.26, 2.07, 7.498], [6.256, 6.234, 7.494], [2.038, 2.068, 7.491], [2.045, 6.228, 7.49], [8.312, 6.166, 9.151], [8.312, 2.108, 9.164], [4.142, 2.134, 9.191], [4.145, 6.158, 9.189], [0.006, 8.282, 10.364], [4.152, 8.307, 10.486], [8.308, 4.161, 10.709], [2.005, 6.107, 10.752], [1.989, 2.183, 10.758], [6.304, 2.168, 10.728], [6.282, 6.083, 10.712], [4.133, 4.137, 10.825], [2.077, -0.022, 11.973], [6.251, 8.275, 11.936], [2.172, 4.159, 12.298], [6.101, 4.113, 12.273], [8.278, 3.7, 13.398], [0.01, 0.363, 13.349], [2.124, 2.0, 13.63], [6.167, 1.934, 13.656], [1.869, 6.276, 13.718], [6.472, 6.227, 13.552], [4.185, -0.458, 13.331], [4.144, 4.529, 13.84], [-0.018, 1.992, 15.205], [1.385, 3.881, 16.109], [6.51, 3.569, 16.422], [1.781, 0.424, 16.495], [7.419, 8.028, 16.16], [4.347, 7.071, 16.136], [1.43, 6.267, 17.528], [7.28, 5.511, 18.637], [3.79, 4.78, 17.619], [0.2, 2.06, 17.672], [5.884, 0.981, 18.34]]}, "structure_relaxed_in_r2scan": {"lattice_angstrom": [[8.311, 0.0, 0.0], [0.0, 8.311, 0.0], [-2.404, 2.007, 33.939]], "species": ["As", "As", "In", "As", "Li", "Li", "Li", "Li", "Li", "Li", "Li", "In", "Li", "Li", "As", "As", "Li", "Li", "In", "Li", "In", "Li", "In", "As", "As", "As", "As", "Al", "Al", "Al", "Al", "As", "As", "As", "As", "In", "In", "In", "In", "As", "As", "As", "As", "Al", "Al", "Al", "Al", "As", "As", "As", "As", "In", "In", "In", "In", "As", "As", "As", "As", "Al", "Al", "Al", "Al", "As", "As", "As", "As", "In", "In", "In", "In", "As", "As", "As", "As", "Al", "Al", "Li", "Li", "Li", "Li", "Li", "Al", "As", "As", "As", "As", "Li", "Li", "Li", "Li", "Li", "Li", "Li", "Li", "As", "Li", "Li", "Li", "Li", "Li", "Li", "Li", "Li", "Li", "Li"], "cartesian_positions_angstrom": [[2.252, 6.031, -15.378], [3.818, 2.039, -15.152], [5.846, 5.644, -15.302], [7.94, 1.597, -15.011], [1.756, 9.115, -14.108], [5.74, 0.326, -15.151], [3.54, 4.428, -13.797], [0.948, 5.926, -13.094], [3.575, 1.927, -12.545], [5.943, 2.92, -13.787], [3.717, 7.159, -13.512], [6.29, 5.856, -12.616], [8.414, 3.046, -12.88], [7.635, 0.12, -12.65], [1.953, 8.266, -11.744], [2.099, 4.06, -11.664], [4.255, 8.02, -10.658], [4.538, 4.521, -10.745], [6.261, 1.866, -10.682], [7.948, 4.463, -10.514], [1.968, 1.987, -9.99], [6.47, 6.859, -10.056], [2.052, 6.212, -10.004], [4.275, 2.056, -8.69], [4.355, 6.25, -8.668], [8.09, 2.061, -8.599], [8.221, 6.177, -8.536], [-0.013, -0.037, -7.247], [-0.01, 4.134, -7.2], [4.182, 8.296, -7.26], [4.184, 4.168, -7.297], [6.235, -0.005, -5.87], [6.218, 4.151, -5.871], [2.086, 0.01, -5.909], [2.107, 4.139, -5.906], [6.233, 6.233, -4.298], [6.233, 2.078, -4.298], [2.078, 6.233, -4.298], [2.078, 2.078, -4.298], [0.0, 6.233, -2.695], [0.0, 2.078, -2.695], [4.156, 6.233, -2.695], [4.156, 2.078, -2.695], [0.0, 0.0, -1.348], [0.0, 4.156, -1.348], [4.156, 8.311, -1.348], [4.156, 4.156, -1.348], [6.233, 0.0, 0.0], [6.233, 4.156, 0.0], [2.078, 0.0, 0.0], [2.078, 4.156, 0.0], [6.233, 6.233, 1.603], [6.233, 2.078, 1.603], [2.078, 6.233, 1.603], [2.078, 2.078, 1.603], [0.0, 6.233, 3.206], [0.0, 2.078, 3.206], [4.156, 6.233, 3.206], [4.156, 2.078, 3.206], [0.0, 0.0, 4.554], [0.0, 4.156, 4.554], [4.156, 8.311, 4.554], [4.156, 4.156, 4.554], [6.222, 0.0, 5.919], [6.232, 4.155, 5.92], [2.09, -0.005, 5.918], [2.081, 4.15, 5.916], [6.263, 2.075, 7.512], [6.259, 6.235, 7.509], [2.054, 2.071, 7.507], [2.057, 6.227, 7.505], [8.318, 6.166, 9.14], [8.319, 2.119, 9.151], [4.154, 2.137, 9.181], [4.154, 6.166, 9.182], [0.01, 8.293, 10.368], [4.161, 8.312, 10.488], [8.31, 4.153, 10.764], [2.006, 6.108, 10.776], [1.998, 2.199, 10.772], [6.31, 2.182, 10.753], [6.301, 6.08, 10.752], [4.141, 4.141, 10.852], [2.079, -0.013, 11.929], [6.263, 8.277, 11.9], [2.169, 4.169, 12.265], [6.114, 4.13, 12.257], [8.272, 3.968, 13.633], [0.031, 0.174, 13.492], [2.043, 2.034, 13.633], [6.264, 1.951, 13.638], [1.85, 6.262, 13.79], [6.484, 6.239, 13.662], [4.184, -0.395, 13.37], [4.145, 4.527, 13.837], [-0.016, 1.987, 15.2], [1.364, 3.844, 16.161], [6.477, 3.523, 16.437], [1.832, 0.442, 16.363], [7.459, 7.996, 16.143], [4.329, 7.047, 16.112], [1.303, 6.26, 17.382], [7.291, 5.494, 18.535], [3.719, 4.769, 17.624], [0.23, 2.016, 17.688], [5.823, 1.012, 18.48]]}}], "notes_on_the_results": {"notes": ["in cells 1, 2 and 3 the two interfaces together are rich in the semiconductor's anions, as the search could choose among a face's endings and add atoms; a real contact with fewer to draw on could have another barrier", "in cells 2 and 3 none of the contact's atoms is clear of the semiconductor's, so the Fermi level is the reacted layer's, which needn't be a metal", "at electron barriers under 0.08 eV the Fermi level is inside r²SCAN's own conduction band, whose electrons may hold the barrier up", "in all of its cells the two crystals have mixed, so the interface isn't abrupt: the barrier there is that of the mixed layer found, and not of the contact's own crystal and face, and the interface energy includes the heat of that reaction, as far as this thin cell and short search let it go", "the search could add or remove atoms at the chemical potentials given, as if from a reservoir, and the interface energy includes what that gained; had the two crystals been their only source, with pure elements left over or the alloy's proportions shifted, the same cells would give −2.28 J/m², or less if those elements reacted in turn", "in cells 1 and 3 the thin contact has sheared, changed its structure or lost its order, as most atoms in its middle have left its crystal's sites, and the interface energy includes what that gained", "along (001) this ordered alloy is a stack of pure planes, and the search tried only three of each face's four endings, so which parent compound's layer meets the contact, and a surplus of up to a plane, may come from that limit or from only a slight preference"]}, "run_times": ["structure search with the learned potential PET-MAD, 10 runs (82 to 143 atoms): 362 to 858 s each on 16 vCPUs (AMD EPYC).", "r²SCAN relaxation in our DFT code, 3 runs (82 to 112 atoms): 79 to 98 s each on 16 vCPUs (AMD EPYC, Intel Xeon).", "r²SCAN single point in our DFT code (112 atoms): 166 s on 16 vCPUs (AMD EPYC).", "r²SCAN single point in our DFT code, 2 runs (82 to 106 atoms): 75 to 111 s each on 16 vCPUs (AMD EPYC, Intel Xeon)."]}